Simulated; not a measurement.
{"formula": "Cs2SeBr2Cl4", "space_group": "I4/mmm", "property": "effective masses", "method": {"name": "r²SCAN+rVV10 without spin–orbit coupling or phonons, as the bare bands' conductivity masses, averaged over each edge's carriers at 300 K", "program": "The DFT code and BoltzTraP2 26.3.1", "known_error": "In our tests against HSE06 with spin–orbit coupling, r²SCAN's mean masses were 8% off for the electrons of 12 semiconductors and 13% off for the holes of nine, which were mostly too light."}, "notes": ["A carrier's mass is the harmonic mean over directions.", "The distance to the next band is the least at one k-point, among the states within 0.1 eV of the edge.", "Coordinates of k are in the reciprocal axes of the conventional cell.", "The remaining notes are on the crystal's structure and ground state.", "The gap of a halide in r²SCAN+rVV10 is typically 25 to 35% too narrow, by our tests."], "structure": {"cell": {"a": 7.443, "c": 10.077}, "sites": [["Cs", "4d", 0, 0.5, 0.25], ["Se", "2a", 0, 0, 0], ["Br", "4e", 0, 0, 0.2564], ["Cl", "8h", 0.2303, 0.2303, 0]], "relaxed_in": "r²SCAN+rVV10", "starting_structure": "a calculated one from the Alexandria database"}, "values": {"electron_mass_mₑ": 0.54, "electron_masses_by_direction_mₑ": {"in the ab plane": 0.69, "along c": 0.38}, "electron_density_of_states_mass_mₑ": 1.4, "effective_density_of_conduction_states_at_300_K_per_cm3": 4.1e+19, "conduction_bottom_at": "zone-boundary point k = (0.5, 0, 0.5)", "distance_to_the_next_conduction_band_eV": 0.94, "hole_mass_mₑ": 1.7, "hole_masses_by_direction_mₑ": {"in the ab plane": 2.8, "along c": 0.99}, "hole_density_of_states_mass_mₑ": 2.1, "effective_density_of_valence_states_at_300_K_per_cm3": 7.8e+19, "valence_top_at": "zone-boundary point k = (0, 0, 1)", "distance_to_the_next_valence_band_eV": 0.44}, "ground_state": {"method": "r²SCAN+rVV10", "program": "dft", "energy_above_hull_meV_per_atom": 3, "magnetic_order": "none"}, "run_times": {"this_property": ["r²SCAN+rVV10 single point with band energies (9 atoms, 45 k-points, bands at 27 k-points): 8 s on 4 vCPUs (AMD EPYC).", "r²SCAN+rVV10 single point with band energies, 5 runs (9 atoms, 45 k-points): from 6 s (bands at 83 k-points) to 33 s (bands at 320 k-points) on 16 vCPUs, summing to 75 s.", "BoltzTraP2, band interpolation and Boltzmann transport (9 atoms, 3 bands, 491 irreducible k-points): 18 s on 4 vCPUs (AMD EPYC).", "Together these used 22 vCPU-minutes."]}}